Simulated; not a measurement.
{"formula": "Ca4AuInPb2", "space_group": "R-3m", "property": "electric field gradients and quadrupole couplings", "method": {"name": "r²SCAN", "program": "dft", "known_error": "These runs use's own PAW data, which differ from the ground state's."}, "notes": ["The gradients are for atoms at rest. Vzz is the tensor's principal value of largest size. A coupling is the size of eQVzz/h, for the isotope's tabulated quadrupole moment Q (Stone, IAEA, INDC(NDS)-0833, 2021). A site's number counts its element's sites in the structure's order.", "Spin–orbit coupling is left out, which can move the gradients at and beside Au, In and Pb. In our tests it moved some heavy elements' by next to nothing, and Bi's in Bi₂Se₃ by over half."], "caution": "Some of these results are doubtful; see the notes after them.", "structure": {"cell": {"a": 5.409, "c": 26.416}, "sites": [["Ca", "6c", 0, 0, 0.1188], ["Ca", "6c", 0, 0, 0.3702], ["Au", "3a", 0, 0, 0], ["In", "3b", 0, 0, 0.5], ["Pb", "6c", 0, 0, 0.2458]], "relaxed_in": "r²SCAN", "starting_structure": "a calculated one from the Alexandria database"}, "values": {"sites": {"Ca1": {"Vzz_1e21_V_per_m2": -0.34, "asymmetry": 0.0, "isotope": "43Ca", "quadrupole_coupling_size_MHz": 0.332, "highest_NQR_line_MHz": 0.071}, "Ca2": {"Vzz_1e21_V_per_m2": 0.1, "asymmetry": 0.0, "isotope": "43Ca", "quadrupole_coupling_size_MHz": 0.095, "highest_NQR_line_MHz": 0.02}, "Au": {"Vzz_1e21_V_per_m2": 2.42, "asymmetry": 0.0, "Vzz_axis": "along c (towards a neighbouring Ca)", "isotope": "197Au", "quadrupole_coupling_size_MHz": 32.0, "highest_NQR_line_MHz": 16.0}, "In": {"Vzz_1e21_V_per_m2": -1.93, "asymmetry": 0.0, "isotope": "115In", "quadrupole_coupling_size_MHz": 36.1, "highest_NQR_line_MHz": 6.01}, "Pb": {"Vzz_1e21_V_per_m2": null}}}, "ground_state": {"method": "r²SCAN", "program": "dft", "energy_above_hull_meV_per_atom": 22, "magnetic_order": "none"}, "notes_on_the_results": {"notes": ["In 10²¹ V/m², Vzz comes out as −0.07 (asymmetry 0.00) at Pb. That isn't given as a value, since it changes much with the k-points.", "By Löwdin's projections in the DFT code, Au's d orbitals hold 9.74 electrons, and dxy + dx²−y² − (dxz + dyz)/2 − dz² is 0.00, with z along the axis of Vzz. These counts move charge from anions to cations, so they compare only between sites with like neighbours, and to about 0.03 electron. A positive imbalance makes Vzz more positive, but uneven p orbitals, which aren't counted, often outweigh it.", "The gradient at Au is less sure than the known error says. Those of linear gold(I) were 11 to 38% too small, and those of square-planar gold(III) up to 1.9 mm/s off, most of all where the measured one is near zero.", "At Ca1, Ca2 and In, a coarser mesh of k-points may change the gradient by up to a quarter, or by 0.04 × 10²¹ V/m² where it is small.", "The remaining notes are on the crystal's structure and ground state.", "The ground state's bands, in r²SCAN, touch or overlap only slightly, and that functional can close a real gap."]}, "run_times": {"this_property": ["r²SCAN single point with electric field gradients (8 atoms, 2,048 k-points): 1.9 min on 4 vCPUs (Intel Xeon).", "r²SCAN single point with electric field gradients on a coarser k-mesh as a check (8 atoms, 864 k-points): 31 s on 4 vCPUs (Intel Xeon).", "r²SCAN single point (8 atoms, 500 k-points): 33 s on 4 vCPUs (Intel Xeon).", "Together these used 12 vCPU-minutes."]}}